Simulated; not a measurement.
{"material": "amorphous Al₁O₁.₂₉N₀.₁₄ on 4H-SiC", "family": "amorphous insulators on GaN and silicon carbide", "design": {"channel": "4H-SiC", "host": "Al", "guest": "Al", "share": 0.2, "nitrogen": 0.1}, "what": "one periodic stack of amorphous Al₁O₁.₂₉N₀.₁₄ and 4H-SiC(0001), with two interfaces", "formula": "Al48C120H24N8O72Si120", "method": "Quenched from the melt with the learned potential PET-MAD, and partly relaxed in r²SCAN with the channel's inner planes held. The barriers use this stack's line-up, HSE06 edges for the channel, and dielectric-dependent PBE0 edges for the vibrating glass. The channel is two mirrored halves, whose backs are capped with hydrogen and face each other across a gap.", "check_against_measurements": {"summary": "Barriers for holes were compared with 18 photoemission values from three groups, mostly of simple oxides on GaN. A change of insulator within one group's values was 0.63 eV off, against 1.03 eV for predicting no change, but among the metal oxides alone it was hardly better than predicting no change. Barriers for electrons failed the same check (1.6 eV off, no better than no change), and oxynitrides, the interface's own dipole and the other properties are unchecked.", "properties": {"barrier for holes": {"bar": "missed, with an error in a change of 0.63 eV, where 0.5 was allowed and predicting no change gives 1.03", "least_change_taken_as_resolved": "0.65 eV"}}, "failed": {"barrier for electrons": "an error in a change of 1.63 eV, against a bar of 0.50 and 1.60 for predicting no change"}}, "known_limit": "Against 12 measured cases on GaN and SiC, ten of this method's conduction edges were within about 0.8 eV, as often high as low. MgO's was about 3 eV too low, and that of an oxide of Al and Ti 1.5 eV too high. So a change in the barrier for electrons between insulators was no better than predicting none.", "caveats": ["By our own rule, a cell is partly crystallised if its cations' strongest Bragg peak is over half a perfect crystal's. Glassy ones have 0.15 to 0.4 of it, and some lie between.", "The hybrid's gaps of these glasses can miss those of real films by about 2 eV either way. Silica's is 9.9 eV against a measured 8.9 (Afanas'ev and Stesmans, 2000), and MgO's barriers on GaN are 2.3 eV for holes and 0.1 for electrons, against a measured 1.2 and 2.8 (Supardan and colleagues, 2019)."], "against_photoemission": "This very pair wasn't compared. In the check's Al₂O₃ on 4H-SiC, the insulator's conduction edge over the channel's valence edge is 0.82 eV below one group's measured value, and the barrier for holes is 0.71 eV above one group's measured value. Nitrogen moves the valence edge, and this design may miss by another amount.", "quench_ps": 14.1, "partly_crystallised": false, "strongest_bragg_peak_of_the_cations": 0.235, "barriers_ev": {"electrons": 0.896, "holes": 2.445}, "r2scan_gap_at_one_k_point_ev": 3.079, "largest_force_left_ev_angstrom": 0.124, "structure_from_learned_potential": {"lattice_angstrom": [[9.228, 5.328, 0.0], [-9.228, 5.328, 0.0], [0.0, 0.0, 44.353]], "sites_fractional": [["Si", 0.0021, 0.4987, 0.6185], ["Si", 0.167, 0.8342, 0.6175], ["Si", 0.0064, 0.0024, 0.6176], ["Si", 0.1681, 0.3326, 0.6177], ["Si", 0.3309, 0.6649, 0.6172], ["Si", 0.3378, 0.1684, 0.6172], ["Si", 0.5024, 0.4971, 0.6177], ["Si", 0.6572, 0.829, 0.6172], ["Si", 0.4994, 0.0011, 0.6172], ["Si", 0.673, 0.3383, 0.6182], ["Si", 0.8363, 0.6733, 0.6203], ["Si", 0.8331, 0.1626, 0.6192], ["C", 0.1668, 0.6664, 0.6037], ["C", 0.3343, 0.001, 0.6033], ["C", 0.1705, 0.1692, 0.6035], ["C", 0.3346, 0.5001, 0.604], ["C", 0.4959, 0.8331, 0.6031], ["C", 0.5039, 0.333, 0.6033], ["C", 0.667, 0.6671, 0.6042], ["C", 0.8323, 0.9959, 0.6051], ["C", 0.6688, 0.1676, 0.6046], ["C", 0.838, 0.5057, 0.6049], ["C", 0.0011, 0.8348, 0.6034], ["C", 0.9995, 0.3301, 0.6041], ["Si", 0.1664, 0.6665, 0.5611], ["Si", 0.3334, 0.0003, 0.5609], ["Si", 0.1673, 0.1671, 0.5609], ["Si", 0.3334, 0.5, 0.5611], ["Si", 0.499, 0.8331, 0.5606], ["Si", 0.5008, 0.3332, 0.561], ["Si", 0.6673, 0.6668, 0.5614], ["Si", 0.8332, 0.9991, 0.5616], ["Si", 0.6672, 0.1672, 0.5615], ["Si", 0.8344, 0.5017, 0.5618], ["Si", 0.9996, 0.8331, 0.5612], ["Si", 0.9995, 0.3325, 0.5614], ["C", 0.1667, 0.5, 0.547], ["C", 0.3333, 0.8333, 0.547], ["C", 0.1667, 1.0, 0.547], ["C", 0.3333, 0.3333, 0.547], ["C", 0.5, 0.6667, 0.547], ["C", 0.5, 0.1667, 0.547], ["C", 0.6667, 0.5, 0.547], ["C", 0.8333, 0.8333, 0.547], ["C", 0.6667, 1.0, 0.547], ["C", 0.8333, 0.3333, 0.547], ["C", 0.0, 0.6667, 0.547], ["C", 0.0, 0.1667, 0.547], ["Si", 0.1667, 0.5, 0.5043], ["Si", 0.3333, 0.8333, 0.5043], ["Si", 0.1667, 1.0, 0.5043], ["Si", 0.3333, 0.3333, 0.5043], ["Si", 0.5, 0.6667, 0.5043], ["Si", 0.5, 0.1667, 0.5043], ["Si", 0.6667, 0.5, 0.5043], ["Si", 0.8333, 0.8333, 0.5043], ["Si", 0.6667, 1.0, 0.5043], ["Si", 0.8333, 0.3333, 0.5043], ["Si", 0.0, 0.6667, 0.5043], ["Si", 0.0, 0.1667, 0.5043], ["C", 0.1667, 0.6667, 0.4901], ["C", 0.3333, 0.0, 0.4901], ["C", 0.1667, 0.1667, 0.4901], ["C", 0.3333, 0.5, 0.4901], ["C", 0.5, 0.8333, 0.4901], ["C", 0.5, 0.3333, 0.4901], ["C", 0.6667, 0.6667, 0.4901], ["C", 0.8333, 0.0, 0.4901], ["C", 0.6667, 0.1667, 0.4901], ["C", 0.8333, 0.5, 0.4901], ["C", 0.0, 0.8333, 0.4901], ["C", 0.0, 0.3333, 0.4901], ["Si", 0.1667, 0.6667, 0.4475], ["Si", 0.3333, 0.0, 0.4475], ["Si", 0.1667, 0.1667, 0.4475], ["Si", 0.3333, 0.5, 0.4475], ["Si", 0.5, 0.8333, 0.4475], ["Si", 0.5, 0.3333, 0.4475], ["Si", 0.6667, 0.6667, 0.4475], ["Si", 0.8333, 0.0, 0.4475], ["Si", 0.6667, 0.1667, 0.4475], ["Si", 0.8333, 0.5, 0.4475], ["Si", 0.0, 0.8333, 0.4475], ["Si", 0.0, 0.3333, 0.4475], ["C", 1.0, 0.5, 0.4335], ["C", 0.1667, 0.8333, 0.4335], ["C", 0.0, 0.0, 0.4335], ["C", 0.1667, 0.3333, 0.4335], ["C", 0.3333, 0.6667, 0.4335], ["C", 0.3333, 0.1667, 0.4335], ["C", 0.5, 0.5, 0.4335], ["C", 0.6667, 0.8333, 0.4335], ["C", 0.5, 1.0, 0.4335], ["C", 0.6667, 0.3333, 0.4335], ["C", 0.8333, 0.6667, 0.4335], ["C", 0.8333, 0.1667, 0.4335], ["Si", 1.0, 0.5, 0.3908], ["Si", 0.1667, 0.8333, 0.3908], ["Si", 0.0, 0.0, 0.3908], ["Si", 0.1667, 0.3333, 0.3908], ["Si", 0.3333, 0.6667, 0.3908], ["Si", 0.3333, 0.1667, 0.3908], ["Si", 0.5, 0.5, 0.3908], ["Si", 0.6667, 0.8333, 0.3908], ["Si", 0.5, 1.0, 0.3908], ["Si", 0.6667, 0.3333, 0.3908], ["Si", 0.8333, 0.6667, 0.3908], ["Si", 0.8333, 0.1667, 0.3908], ["C", 0.1667, 0.6667, 0.3766], ["C", 0.3333, 0.0, 0.3766], ["C", 0.1667, 0.1667, 0.3766], ["C", 0.3333, 0.5, 0.3766], ["C", 0.5, 0.8333, 0.3766], ["C", 0.5, 0.3333, 0.3766], ["C", 0.6667, 0.6667, 0.3766], ["C", 0.8333, 0.0, 0.3766], ["C", 0.6667, 0.1667, 0.3766], ["C", 0.8333, 0.5, 0.3766], ["C", 0.0, 0.8333, 0.3766], ["C", 0.0, 0.3333, 0.3766], ["H", 0.1667, 0.6667, 0.3524], ["H", 0.3333, 0.0, 0.3524], ["H", 0.1667, 0.1667, 0.3524], ["H", 0.3333, 0.5, 0.3524], ["H", 0.5, 0.8333, 0.3524], ["H", 0.5, 0.3333, 0.3524], ["H", 0.6667, 0.6667, 0.3524], ["H", 0.8333, 0.0, 0.3524], ["H", 0.6667, 0.1667, 0.3524], ["H", 0.8333, 0.5, 0.3524], ["H", 0.0, 0.8333, 0.3524], ["H", 0.0, 0.3333, 0.3524], ["Si", 0.0059, 0.5056, 0.9993], ["Si", 0.1651, 0.8367, 0.0001], ["Si", 0.9993, 0.0047, 0.0008], ["Si", 0.1636, 0.3344, 0.0008], ["Si", 0.3342, 0.6754, 0.0004], ["Si", 0.3333, 0.1751, 0.9997], ["Si", 0.497, 0.5049, 0.0006], ["Si", 0.6657, 0.8363, 0.9999], ["Si", 0.5035, 0.0054, 0.0016], ["Si", 0.6618, 0.3404, 0.9996], ["Si", 0.8356, 0.6716, 0.999], ["Si", 0.833, 0.178, 0.9978], ["C", 0.1673, 0.6726, 0.0145], ["C", 0.3332, 0.005, 0.0128], ["C", 0.1661, 0.1693, 0.0147], ["C", 0.3301, 0.5052, 0.0138], ["C", 0.5008, 0.8376, 0.0152], ["C", 0.4973, 0.3382, 0.015], ["C", 0.669, 0.6703, 0.0135], ["C", 0.8328, 0.0067, 0.0128], ["C", 0.6664, 0.1741, 0.0143], ["C", 0.8354, 0.5049, 0.0125], ["C", 0.9989, 0.8368, 0.0139], ["C", 0.9999, 0.3379, 0.0145], ["Si", 0.1667, 0.6673, 0.0569], ["Si", 0.3334, 0.001, 0.0564], ["Si", 0.1666, 0.1672, 0.0571], ["Si", 0.3325, 0.5009, 0.0567], ["Si", 0.5002, 0.8339, 0.0572], ["Si", 0.4994, 0.3337, 0.057], ["Si", 0.6676, 0.6672, 0.0565], ["Si", 0.8332, 0.0017, 0.0561], ["Si", 0.6671, 0.1682, 0.0566], ["Si", 0.8337, 0.5007, 0.0561], ["Si", 0.9993, 0.8333, 0.0568], ["Si", 0.9996, 0.3339, 0.0567], ["C", 0.1667, 0.5, 0.0708], ["C", 0.3333, 0.8333, 0.0708], ["C", 0.1667, 1.0, 0.0708], ["C", 0.3333, 0.3333, 0.0708], ["C", 0.5, 0.6667, 0.0708], ["C", 0.5, 0.1667, 0.0708], ["C", 0.6667, 0.5, 0.0708], ["C", 0.8333, 0.8333, 0.0708], ["C", 0.6667, 1.0, 0.0708], ["C", 0.8333, 0.3333, 0.0708], ["C", 0.0, 0.6667, 0.0708], ["C", 0.0, 0.1667, 0.0708], ["Si", 0.1667, 0.5, 0.1135], ["Si", 0.3333, 0.8333, 0.1135], ["Si", 0.1667, 1.0, 0.1135], ["Si", 0.3333, 0.3333, 0.1135], ["Si", 0.5, 0.6667, 0.1135], ["Si", 0.5, 0.1667, 0.1135], ["Si", 0.6667, 0.5, 0.1135], ["Si", 0.8333, 0.8333, 0.1135], ["Si", 0.6667, 1.0, 0.1135], ["Si", 0.8333, 0.3333, 0.1135], ["Si", 0.0, 0.6667, 0.1135], ["Si", 0.0, 0.1667, 0.1135], ["C", 0.1667, 0.6667, 0.1278], ["C", 0.3333, 0.0, 0.1278], ["C", 0.1667, 0.1667, 0.1278], ["C", 0.3333, 0.5, 0.1278], ["C", 0.5, 0.8333, 0.1278], ["C", 0.5, 0.3333, 0.1278], ["C", 0.6667, 0.6667, 0.1278], ["C", 0.8333, 0.0, 0.1278], ["C", 0.6667, 0.1667, 0.1278], ["C", 0.8333, 0.5, 0.1278], ["C", 0.0, 0.8333, 0.1278], ["C", 0.0, 0.3333, 0.1278], ["Si", 0.1667, 0.6667, 0.1703], ["Si", 0.3333, 0.0, 0.1703], ["Si", 0.1667, 0.1667, 0.1703], ["Si", 0.3333, 0.5, 0.1703], ["Si", 0.5, 0.8333, 0.1703], ["Si", 0.5, 0.3333, 0.1703], ["Si", 0.6667, 0.6667, 0.1703], ["Si", 0.8333, 0.0, 0.1703], ["Si", 0.6667, 0.1667, 0.1703], ["Si", 0.8333, 0.5, 0.1703], ["Si", 0.0, 0.8333, 0.1703], ["Si", 0.0, 0.3333, 0.1703], ["C", 1.0, 0.5, 0.1844], ["C", 0.1667, 0.8333, 0.1844], ["C", 0.0, 0.0, 0.1844], ["C", 0.1667, 0.3333, 0.1844], ["C", 0.3333, 0.6667, 0.1844], ["C", 0.3333, 0.1667, 0.1844], ["C", 0.5, 0.5, 0.1844], ["C", 0.6667, 0.8333, 0.1844], ["C", 0.5, 1.0, 0.1844], ["C", 0.6667, 0.3333, 0.1844], ["C", 0.8333, 0.6667, 0.1844], ["C", 0.8333, 0.1667, 0.1844], ["Si", 1.0, 0.5, 0.2271], ["Si", 0.1667, 0.8333, 0.2271], ["Si", 0.0, 0.0, 0.2271], ["Si", 0.1667, 0.3333, 0.2271], ["Si", 0.3333, 0.6667, 0.2271], ["Si", 0.3333, 0.1667, 0.2271], ["Si", 0.5, 0.5, 0.2271], ["Si", 0.6667, 0.8333, 0.2271], ["Si", 0.5, 1.0, 0.2271], ["Si", 0.6667, 0.3333, 0.2271], ["Si", 0.8333, 0.6667, 0.2271], ["Si", 0.8333, 0.1667, 0.2271], ["C", 0.1667, 0.6667, 0.2413], ["C", 0.3333, 0.0, 0.2413], ["C", 0.1667, 0.1667, 0.2413], ["C", 0.3333, 0.5, 0.2413], ["C", 0.5, 0.8333, 0.2413], ["C", 0.5, 0.3333, 0.2413], ["C", 0.6667, 0.6667, 0.2413], ["C", 0.8333, 0.0, 0.2413], ["C", 0.6667, 0.1667, 0.2413], ["C", 0.8333, 0.5, 0.2413], ["C", 0.0, 0.8333, 0.2413], ["C", 0.0, 0.3333, 0.2413], ["H", 0.1667, 0.6667, 0.2654], ["H", 0.3333, 0.0, 0.2654], ["H", 0.1667, 0.1667, 0.2654], ["H", 0.3333, 0.5, 0.2654], ["H", 0.5, 0.8333, 0.2654], ["H", 0.5, 0.3333, 0.2654], ["H", 0.6667, 0.6667, 0.2654], ["H", 0.8333, 0.0, 0.2654], ["H", 0.6667, 0.1667, 0.2654], ["H", 0.8333, 0.5, 0.2654], ["H", 0.0, 0.8333, 0.2654], ["H", 0.0, 0.3333, 0.2654], ["Al", 0.034, 0.8652, 0.6743], ["O", 0.0127, 0.4404, 0.7651], ["Al", 0.4527, 0.3644, 0.9397], ["O", 0.2858, 0.6863, 0.7654], ["Al", 0.7323, 0.2964, 0.6886], ["O", 0.6576, 0.9661, 0.9134], ["O", 0.7128, 0.7693, 0.757], ["O", 0.294, 0.307, 0.916], ["O", 0.1011, 0.4489, 0.9097], ["O", 0.6747, 0.961, 0.7973], ["O", 0.8315, 0.2582, 0.8735], ["O", 0.0367, 0.0179, 0.6546], ["Al", 0.0924, 0.2928, 0.8228], ["O", 0.0134, 0.1714, 0.9161], ["O", 0.0442, 0.147, 0.7045], ["Al", 0.5281, 0.8581, 0.9432], ["Al", 0.3834, 0.2093, 0.7976], ["Al", 0.7138, 0.8136, 0.7955], ["O", 0.1696, 0.3077, 0.7557], ["Al", 0.0101, 0.344, 0.9445], ["O", 0.488, 0.9875, 0.6545], ["O", 0.016, 0.5761, 0.8545], ["O", 0.5888, 0.1685, 0.9097], ["O", 0.858, 0.0608, 0.7529], ["O", 0.0553, 0.7647, 0.8053], ["Al", 0.7516, 0.5073, 0.9386], ["O", 0.6871, 0.3522, 0.6548], ["Al", 0.7801, 0.1197, 0.8475], ["O", 0.5384, 0.7052, 0.8138], ["O", 0.1064, 0.7292, 0.9075], ["O", 0.8652, 0.8526, 0.8173], ["N", 0.9657, 0.7983, 0.7139], ["Al", 0.5222, 0.8625, 0.822], ["Al", 0.8716, 0.8965, 0.7335], ["O", 0.1514, 0.8262, 0.9628], ["O", 0.5292, 0.1881, 0.8146], ["Al", 0.0677, 0.9515, 0.816], ["N", 0.402, 0.2228, 0.7581], ["O", 0.0341, 0.5123, 0.9624], ["O", 0.7201, 0.2449, 0.7664], ["Al", 0.5373, 0.1818, 0.7436], ["O", 0.143, 0.4915, 0.7109], ["O", 0.4722, 0.5428, 0.8636], ["O", 0.1747, 0.3365, 0.6555], ["Al", 0.4161, 0.5182, 0.8263], ["O", 0.6301, 0.3757, 0.8634], ["N", 0.5447, 0.2227, 0.7024], ["Al", 0.1377, 0.9267, 0.7325], ["O", 0.5326, 0.0045, 0.7481], ["O", 0.3438, 0.7081, 0.9633], ["O", 0.8386, 0.2341, 0.7089], ["Al", 0.6231, 0.3705, 0.8245], ["O", 0.1422, 0.3103, 0.9639], ["Al", 0.1711, 0.9085, 0.8871], ["O", 0.6495, 0.8275, 0.9637], ["O", 0.0118, 0.0003, 0.9634], ["Al", 0.1915, 0.1831, 0.6811], ["O", 0.323, 0.6572, 0.6559], ["Al", 0.3396, 0.336, 0.7414], ["Al", 0.41, 0.0234, 0.8355], ["Al", 0.1613, 0.3271, 0.8952], ["O", 0.2466, 0.8843, 0.7538], ["O", 0.3586, 0.858, 0.8139], ["O", 0.0202, 0.4914, 0.6548], ["O", 0.3472, 0.9885, 0.8734], ["Al", 0.3794, 0.8324, 0.7364], ["Al", 0.6564, 0.1822, 0.9472], ["Al", 0.5184, 0.3929, 0.6861], ["O", 0.4863, 0.502, 0.9647], ["O", 0.3907, 0.8408, 0.9166], ["O", 0.4845, 0.755, 0.7144], ["O", 0.3422, 0.1702, 0.6547], ["Al", 0.5111, 0.9874, 0.8914], ["O", 0.3425, 0.3306, 0.7018], ["Al", 0.9859, 0.8533, 0.9382], ["Al", 0.7041, 0.0685, 0.7646], ["Al", 0.3867, 0.0528, 0.6822], ["O", 0.3259, 0.1939, 0.9625], ["O", 0.8499, 0.4688, 0.7091], ["O", 0.0544, 0.8992, 0.8572], ["Al", 0.8768, 0.1047, 0.6907], ["O", 0.2631, 0.0483, 0.8165], ["O", 0.8259, 0.1481, 0.6557], ["Al", 0.5577, 0.6539, 0.7328], ["O", 0.6121, 0.8073, 0.6544], ["Al", 0.9251, 0.6372, 0.8328], ["O", 0.1579, 0.3083, 0.8578], ["O", 0.783, 0.9092, 0.6995], ["Al", 0.865, 0.3621, 0.7907], ["N", 0.6424, 0.3417, 0.9608], ["O", 0.4099, 0.5215, 0.7529], ["O", 0.8026, 0.472, 0.81], ["Al", 0.7027, 0.739, 0.677], ["O", 0.1648, 0.8428, 0.6539], ["O", 0.2159, 0.0305, 0.6991], ["Al", 0.8699, 0.8507, 0.8635], ["O", 0.8409, 0.0042, 0.8645], ["O", 0.3575, 0.8838, 0.6996], ["Al", 0.0195, 0.5448, 0.892], ["Al", 0.8398, 0.0142, 0.9058], ["O", 0.9038, 0.2517, 0.816], ["O", 0.1443, 0.9933, 0.9183], ["Al", 0.8317, 0.6186, 0.7009], ["Al", 0.4559, 0.8189, 0.6772], ["O", 0.4741, 0.3943, 0.8132], ["Al", 0.168, 0.4916, 0.6727], ["N", 0.8318, 0.2065, 0.9597], ["N", 0.5768, 0.0009, 0.8512], ["O", 0.5234, 0.0102, 0.9641], ["Al", 0.7187, 0.3131, 0.8876], ["O", 0.0747, 0.1331, 0.8052], ["O", 0.0417, 0.9784, 0.7575], ["O", 0.8519, 0.6783, 0.9593], ["O", 0.8663, 0.8563, 0.9072], ["O", 0.2423, 0.4597, 0.8071], ["Al", 0.2154, 0.7843, 0.7873], ["Al", 0.2268, 0.7447, 0.9387], ["Al", 0.0377, 0.1363, 0.766], ["Al", 0.6159, 0.5295, 0.8766], ["O", 0.5108, 0.4903, 0.6538], ["O", 0.6067, 0.4876, 0.9152], ["N", 0.8469, 0.7068, 0.6592], ["Al", 0.9682, 0.4104, 0.7253], ["Al", 0.229, 0.4967, 0.7661], ["O", 0.8442, 0.4664, 0.9102], ["Al", 0.159, 0.1528, 0.9391], ["O", 0.7873, 0.6563, 0.8582], ["N", 0.6415, 0.5844, 0.7054]]}, "structure_after_r2scan": {"lattice_angstrom": [[9.228, 5.328, 0.0], [-9.228, 5.328, 0.0], [0.0, 0.0, 44.353]], "sites_fractional": [["Si", 0.0017, 0.4953, 0.6184], ["Si", 0.1662, 0.8305, 0.6174], ["Si", 0.0052, 0.9987, 0.6174], ["Si", 0.1671, 0.3289, 0.6176], ["Si", 0.3303, 0.6612, 0.617], ["Si", 0.3368, 0.1645, 0.6172], ["Si", 0.5013, 0.4933, 0.618], ["Si", 0.6569, 0.8255, 0.6172], ["Si", 0.4984, 0.9969, 0.6172], ["Si", 0.6719, 0.3341, 0.6182], ["Si", 0.8353, 0.6691, 0.62], ["Si", 0.8323, 0.1592, 0.6193], ["C", 0.1663, 0.6635, 0.6036], ["C", 0.3336, 0.9975, 0.6034], ["C", 0.1697, 0.1657, 0.6035], ["C", 0.334, 0.4965, 0.6041], ["C", 0.4957, 0.8297, 0.6032], ["C", 0.503, 0.3296, 0.6034], ["C", 0.6657, 0.6634, 0.6042], ["C", 0.8316, 0.9928, 0.6052], ["C", 0.6678, 0.1638, 0.6047], ["C", 0.8369, 0.5014, 0.6049], ["C", 0.0004, 0.8315, 0.6033], ["C", 0.9986, 0.3267, 0.6041], ["Si", 0.1664, 0.6664, 0.5612], ["Si", 0.3334, 0.0, 0.561], ["Si", 0.1673, 0.167, 0.561], ["Si", 0.3334, 0.4997, 0.5613], ["Si", 0.4988, 0.8328, 0.5608], ["Si", 0.5008, 0.3329, 0.5611], ["Si", 0.6672, 0.6666, 0.5615], ["Si", 0.8331, 0.9987, 0.5617], ["Si", 0.6671, 0.1669, 0.5617], ["Si", 0.8344, 0.5014, 0.5618], ["Si", 0.9996, 0.8329, 0.5612], ["Si", 0.9994, 0.3322, 0.5615], ["C", 0.1667, 0.5, 0.547], ["C", 0.3333, 0.8333, 0.547], ["C", 0.1667, 1.0, 0.547], ["C", 0.3333, 0.3333, 0.547], ["C", 0.5, 0.6667, 0.547], ["C", 0.5, 0.1667, 0.547], ["C", 0.6667, 0.5, 0.547], ["C", 0.8333, 0.8333, 0.547], ["C", 0.6667, 1.0, 0.547], ["C", 0.8333, 0.3333, 0.547], ["C", 0.0, 0.6667, 0.547], ["C", 0.0, 0.1667, 0.547], ["Si", 0.1667, 0.5, 0.5043], ["Si", 0.3333, 0.8333, 0.5043], ["Si", 0.1667, 1.0, 0.5043], ["Si", 0.3333, 0.3333, 0.5043], ["Si", 0.5, 0.6667, 0.5043], ["Si", 0.5, 0.1667, 0.5043], ["Si", 0.6667, 0.5, 0.5043], ["Si", 0.8333, 0.8333, 0.5043], ["Si", 0.6667, 1.0, 0.5043], ["Si", 0.8333, 0.3333, 0.5043], ["Si", 0.0, 0.6667, 0.5043], ["Si", 0.0, 0.1667, 0.5043], ["C", 0.1667, 0.6667, 0.4901], ["C", 0.3333, 0.0, 0.4901], ["C", 0.1667, 0.1667, 0.4901], ["C", 0.3333, 0.5, 0.4901], ["C", 0.5, 0.8333, 0.4901], ["C", 0.5, 0.3333, 0.4901], ["C", 0.6667, 0.6667, 0.4901], ["C", 0.8333, 0.0, 0.4901], ["C", 0.6667, 0.1667, 0.4901], ["C", 0.8333, 0.5, 0.4901], ["C", 0.0, 0.8333, 0.4901], ["C", 0.0, 0.3333, 0.4901], ["Si", 0.1667, 0.6667, 0.4475], ["Si", 0.3333, 0.0, 0.4475], ["Si", 0.1667, 0.1667, 0.4475], ["Si", 0.3333, 0.5, 0.4475], ["Si", 0.5, 0.8333, 0.4475], ["Si", 0.5, 0.3333, 0.4475], ["Si", 0.6667, 0.6667, 0.4475], ["Si", 0.8333, 0.0, 0.4475], ["Si", 0.6667, 0.1667, 0.4475], ["Si", 0.8333, 0.5, 0.4475], ["Si", 0.0, 0.8333, 0.4475], ["Si", 0.0, 0.3333, 0.4475], ["C", 1.0, 0.5, 0.4335], ["C", 0.1667, 0.8333, 0.4335], ["C", 0.0, 0.0, 0.4335], ["C", 0.1667, 0.3333, 0.4335], ["C", 0.3333, 0.6667, 0.4335], ["C", 0.3333, 0.1667, 0.4335], ["C", 0.5, 0.5, 0.4335], ["C", 0.6667, 0.8333, 0.4335], ["C", 0.5, 1.0, 0.4335], ["C", 0.6667, 0.3333, 0.4335], ["C", 0.8333, 0.6667, 0.4335], ["C", 0.8333, 0.1667, 0.4335], ["Si", 1.0, 0.5, 0.3908], ["Si", 0.1667, 0.8333, 0.3908], ["Si", 0.0, 0.0, 0.3908], ["Si", 0.1667, 0.3333, 0.3908], ["Si", 0.3333, 0.6667, 0.3908], ["Si", 0.3333, 0.1667, 0.3908], ["Si", 0.5, 0.5, 0.3908], ["Si", 0.6667, 0.8333, 0.3908], ["Si", 0.5, 1.0, 0.3908], ["Si", 0.6667, 0.3333, 0.3908], ["Si", 0.8333, 0.6667, 0.3908], ["Si", 0.8333, 0.1667, 0.3908], ["C", 0.1667, 0.6667, 0.3766], ["C", 0.3333, 0.0, 0.3766], ["C", 0.1667, 0.1667, 0.3766], ["C", 0.3333, 0.5, 0.3766], ["C", 0.5, 0.8333, 0.3766], ["C", 0.5, 0.3333, 0.3766], ["C", 0.6667, 0.6667, 0.3766], ["C", 0.8333, 0.0, 0.3766], ["C", 0.6667, 0.1667, 0.3766], ["C", 0.8333, 0.5, 0.3766], ["C", 0.0, 0.8333, 0.3766], ["C", 0.0, 0.3333, 0.3766], ["H", 0.1667, 0.6667, 0.3524], ["H", 0.3333, 0.0, 0.3524], ["H", 0.1667, 0.1667, 0.3524], ["H", 0.3333, 0.5, 0.3524], ["H", 0.5, 0.8333, 0.3524], ["H", 0.5, 0.3333, 0.3524], ["H", 0.6667, 0.6667, 0.3524], ["H", 0.8333, 0.0, 0.3524], ["H", 0.6667, 0.1667, 0.3524], ["H", 0.8333, 0.5, 0.3524], ["H", 0.0, 0.8333, 0.3524], ["H", 0.0, 0.3333, 0.3524], ["Si", 0.0062, 0.5022, 0.9992], ["Si", 0.1645, 0.8333, 0.0], ["Si", 0.9986, 0.0005, 0.0008], ["Si", 0.163, 0.3304, 0.0007], ["Si", 0.3336, 0.6717, 0.0006], ["Si", 0.3324, 0.1714, 0.9999], ["Si", 0.496, 0.5012, 0.0002], ["Si", 0.6647, 0.8323, 0.9997], ["Si", 0.5026, 0.0015, 0.0015], ["Si", 0.6608, 0.3366, 0.9993], ["Si", 0.8346, 0.6677, 0.9991], ["Si", 0.8324, 0.1738, 0.9977], ["C", 0.1669, 0.6696, 0.0145], ["C", 0.3329, 0.0018, 0.0127], ["C", 0.165, 0.1656, 0.0147], ["C", 0.3296, 0.5015, 0.0137], ["C", 0.5004, 0.8344, 0.0152], ["C", 0.497, 0.3353, 0.0149], ["C", 0.6677, 0.6665, 0.0134], ["C", 0.8321, 0.0026, 0.0127], ["C", 0.6656, 0.1706, 0.0142], ["C", 0.8351, 0.5011, 0.0123], ["C", 0.9983, 0.8331, 0.0138], ["C", 0.9995, 0.3344, 0.0145], ["Si", 0.1667, 0.6671, 0.0568], ["Si", 0.3333, 0.0008, 0.0563], ["Si", 0.1665, 0.1669, 0.057], ["Si", 0.3323, 0.5006, 0.0565], ["Si", 0.5001, 0.8337, 0.0571], ["Si", 0.4993, 0.3335, 0.0569], ["Si", 0.6675, 0.6669, 0.0563], ["Si", 0.8331, 0.0013, 0.056], ["Si", 0.667, 0.1679, 0.0565], ["Si", 0.8337, 0.5005, 0.056], ["Si", 0.9992, 0.833, 0.0567], ["Si", 0.9997, 0.3336, 0.0566], ["C", 0.1667, 0.5, 0.0708], ["C", 0.3333, 0.8333, 0.0708], ["C", 0.1667, 1.0, 0.0708], ["C", 0.3333, 0.3333, 0.0708], ["C", 0.5, 0.6667, 0.0708], ["C", 0.5, 0.1667, 0.0708], ["C", 0.6667, 0.5, 0.0708], ["C", 0.8333, 0.8333, 0.0708], ["C", 0.6667, 1.0, 0.0708], ["C", 0.8333, 0.3333, 0.0708], ["C", 0.0, 0.6667, 0.0708], ["C", 0.0, 0.1667, 0.0708], ["Si", 0.1667, 0.5, 0.1135], ["Si", 0.3333, 0.8333, 0.1135], ["Si", 0.1667, 1.0, 0.1135], ["Si", 0.3333, 0.3333, 0.1135], ["Si", 0.5, 0.6667, 0.1135], ["Si", 0.5, 0.1667, 0.1135], ["Si", 0.6667, 0.5, 0.1135], ["Si", 0.8333, 0.8333, 0.1135], ["Si", 0.6667, 1.0, 0.1135], ["Si", 0.8333, 0.3333, 0.1135], ["Si", 0.0, 0.6667, 0.1135], ["Si", 0.0, 0.1667, 0.1135], ["C", 0.1667, 0.6667, 0.1278], ["C", 0.3333, 0.0, 0.1278], ["C", 0.1667, 0.1667, 0.1278], ["C", 0.3333, 0.5, 0.1278], ["C", 0.5, 0.8333, 0.1278], ["C", 0.5, 0.3333, 0.1278], ["C", 0.6667, 0.6667, 0.1278], ["C", 0.8333, 0.0, 0.1278], ["C", 0.6667, 0.1667, 0.1278], ["C", 0.8333, 0.5, 0.1278], ["C", 0.0, 0.8333, 0.1278], ["C", 0.0, 0.3333, 0.1278], ["Si", 0.1667, 0.6667, 0.1703], ["Si", 0.3333, 0.0, 0.1703], ["Si", 0.1667, 0.1667, 0.1703], ["Si", 0.3333, 0.5, 0.1703], ["Si", 0.5, 0.8333, 0.1703], ["Si", 0.5, 0.3333, 0.1703], ["Si", 0.6667, 0.6667, 0.1703], ["Si", 0.8333, 0.0, 0.1703], ["Si", 0.6667, 0.1667, 0.1703], ["Si", 0.8333, 0.5, 0.1703], ["Si", 0.0, 0.8333, 0.1703], ["Si", 0.0, 0.3333, 0.1703], ["C", 1.0, 0.5, 0.1844], ["C", 0.1667, 0.8333, 0.1844], ["C", 0.0, 0.0, 0.1844], ["C", 0.1667, 0.3333, 0.1844], ["C", 0.3333, 0.6667, 0.1844], ["C", 0.3333, 0.1667, 0.1844], ["C", 0.5, 0.5, 0.1844], ["C", 0.6667, 0.8333, 0.1844], ["C", 0.5, 1.0, 0.1844], ["C", 0.6667, 0.3333, 0.1844], ["C", 0.8333, 0.6667, 0.1844], ["C", 0.8333, 0.1667, 0.1844], ["Si", 1.0, 0.5, 0.2271], ["Si", 0.1667, 0.8333, 0.2271], ["Si", 0.0, 0.0, 0.2271], ["Si", 0.1667, 0.3333, 0.2271], ["Si", 0.3333, 0.6667, 0.2271], ["Si", 0.3333, 0.1667, 0.2271], ["Si", 0.5, 0.5, 0.2271], ["Si", 0.6667, 0.8333, 0.2271], ["Si", 0.5, 1.0, 0.2271], ["Si", 0.6667, 0.3333, 0.2271], ["Si", 0.8333, 0.6667, 0.2271], ["Si", 0.8333, 0.1667, 0.2271], ["C", 0.1667, 0.6667, 0.2413], ["C", 0.3333, 0.0, 0.2413], ["C", 0.1667, 0.1667, 0.2413], ["C", 0.3333, 0.5, 0.2413], ["C", 0.5, 0.8333, 0.2413], ["C", 0.5, 0.3333, 0.2413], ["C", 0.6667, 0.6667, 0.2413], ["C", 0.8333, 0.0, 0.2413], ["C", 0.6667, 0.1667, 0.2413], ["C", 0.8333, 0.5, 0.2413], ["C", 0.0, 0.8333, 0.2413], ["C", 0.0, 0.3333, 0.2413], ["H", 0.1667, 0.6667, 0.2654], ["H", 0.3333, 0.0, 0.2654], ["H", 0.1667, 0.1667, 0.2654], ["H", 0.3333, 0.5, 0.2654], ["H", 0.5, 0.8333, 0.2654], ["H", 0.5, 0.3333, 0.2654], ["H", 0.6667, 0.6667, 0.2654], ["H", 0.8333, 0.0, 0.2654], ["H", 0.6667, 0.1667, 0.2654], ["H", 0.8333, 0.5, 0.2654], ["H", 0.0, 0.8333, 0.2654], ["H", 0.0, 0.3333, 0.2654], ["Al", 0.0312, 0.8574, 0.674], ["O", 0.0104, 0.4293, 0.765], ["Al", 0.4514, 0.3573, 0.9396], ["O", 0.2822, 0.6734, 0.765], ["Al", 0.7287, 0.2871, 0.6886], ["O", 0.6557, 0.9566, 0.9132], ["O", 0.7098, 0.7576, 0.7567], ["O", 0.2924, 0.2993, 0.916], ["O", 0.1, 0.4406, 0.9095], ["O", 0.6713, 0.9479, 0.7971], ["O", 0.83, 0.2469, 0.8733], ["O", 0.0341, 0.0106, 0.6545], ["Al", 0.0898, 0.2803, 0.8228], ["O", 0.0112, 0.1626, 0.9161], ["O", 0.0415, 0.1379, 0.7044], ["Al", 0.5264, 0.8514, 0.9431], ["Al", 0.3804, 0.1958, 0.7975], ["Al", 0.7115, 0.8013, 0.7953], ["O", 0.1669, 0.2951, 0.7558], ["Al", 0.0094, 0.3375, 0.9445], ["O", 0.485, 0.9797, 0.6545], ["O", 0.0141, 0.5664, 0.8545], ["O", 0.5877, 0.1592, 0.9093], ["O", 0.8553, 0.0488, 0.7529], ["O", 0.0526, 0.7517, 0.805], ["Al", 0.7509, 0.5001, 0.9384], ["O", 0.6846, 0.3451, 0.6549], ["Al", 0.7779, 0.1078, 0.8475], ["O", 0.5357, 0.6927, 0.8135], ["O", 0.1041, 0.7209, 0.9076], ["O", 0.8628, 0.8407, 0.8172], ["N", 0.9636, 0.789, 0.7136], ["Al", 0.5193, 0.85, 0.8218], ["Al", 0.8689, 0.8856, 0.7334], ["O", 0.1497, 0.8206, 0.9628], ["O", 0.5265, 0.1753, 0.8146], ["Al", 0.065, 0.9384, 0.8158], ["N", 0.3997, 0.2109, 0.758], ["O", 0.0364, 0.5067, 0.9624], ["O", 0.7173, 0.2323, 0.7662], ["Al", 0.5341, 0.1691, 0.7435], ["O", 0.1407, 0.4842, 0.7107], ["O", 0.4693, 0.5299, 0.8633], ["O", 0.173, 0.3301, 0.6555], ["Al", 0.4137, 0.5058, 0.8259], ["O", 0.6284, 0.3644, 0.8632], ["N", 0.541, 0.2127, 0.7024], ["Al", 0.1349, 0.9165, 0.7323], ["O", 0.5295, 0.9916, 0.7479], ["O", 0.3422, 0.7029, 0.9634], ["O", 0.8358, 0.2253, 0.7089], ["Al", 0.6204, 0.3578, 0.8242], ["O", 0.1398, 0.3023, 0.9639], ["Al", 0.1694, 0.9003, 0.8872], ["O", 0.6482, 0.8219, 0.9637], ["O", 0.011, 0.994, 0.9634], ["Al", 0.1886, 0.1745, 0.681], ["O", 0.3214, 0.651, 0.6556], ["Al", 0.3366, 0.3236, 0.7413], ["Al", 0.4072, 0.0104, 0.8353], ["Al", 0.1589, 0.3176, 0.8951], ["O", 0.2427, 0.8716, 0.7534], ["O", 0.3554, 0.845, 0.8137], ["O", 0.02, 0.4874, 0.6546], ["O", 0.3448, 0.9782, 0.8733], ["Al", 0.3756, 0.82, 0.7361], ["Al", 0.6553, 0.1759, 0.9469], ["Al", 0.5158, 0.3837, 0.6859], ["O", 0.4852, 0.4961, 0.9642], ["O", 0.3881, 0.8325, 0.9166], ["O", 0.4813, 0.7437, 0.714], ["O", 0.3395, 0.1627, 0.6547], ["Al", 0.509, 0.9772, 0.891], ["O", 0.3401, 0.3205, 0.7017], ["Al", 0.9852, 0.8468, 0.9383], ["Al", 0.7008, 0.0557, 0.7644], ["Al", 0.3827, 0.0435, 0.6822], ["O", 0.3245, 0.1882, 0.9626], ["O", 0.8475, 0.46, 0.7089], ["O", 0.0521, 0.8883, 0.8572], ["Al", 0.874, 0.0957, 0.6907], ["O", 0.26, 0.0347, 0.8164], ["O", 0.8245, 0.1418, 0.6559], ["Al", 0.5544, 0.6428, 0.7326], ["O", 0.6113, 0.8008, 0.6543], ["Al", 0.9221, 0.6251, 0.8324], ["O", 0.1552, 0.2971, 0.8578], ["O", 0.7817, 0.9001, 0.6994], ["Al", 0.8623, 0.3495, 0.7905], ["N", 0.6406, 0.3348, 0.9605], ["O", 0.4073, 0.5092, 0.7527], ["O", 0.8, 0.4591, 0.8098], ["Al", 0.6997, 0.7298, 0.6768], ["O", 0.1631, 0.837, 0.6539], ["O", 0.2115, 0.0206, 0.6989], ["Al", 0.8677, 0.8395, 0.8633], ["O", 0.8393, 0.993, 0.8645], ["O", 0.3546, 0.8743, 0.6995], ["Al", 0.0181, 0.5365, 0.892], ["Al", 0.8379, 0.0043, 0.9057], ["O", 0.9011, 0.2394, 0.8159], ["O", 0.1434, 0.9863, 0.9182], ["Al", 0.8299, 0.61, 0.7002], ["Al", 0.4545, 0.8114, 0.6771], ["O", 0.4715, 0.3815, 0.813], ["Al", 0.1663, 0.4855, 0.6725], ["N", 0.8307, 0.2024, 0.9596], ["N", 0.5747, 0.9889, 0.8511], ["O", 0.5235, 0.0046, 0.964], ["Al", 0.7181, 0.3031, 0.8873], ["O", 0.0725, 0.1204, 0.8054], ["O", 0.0381, 0.9661, 0.7575], ["O", 0.8508, 0.6713, 0.9593], ["O", 0.865, 0.8469, 0.9072], ["O", 0.2393, 0.4473, 0.807], ["Al", 0.2128, 0.7722, 0.787], ["Al", 0.2248, 0.7385, 0.9389], ["Al", 0.0347, 0.1239, 0.7662], ["Al", 0.6136, 0.5178, 0.8762], ["O", 0.5093, 0.484, 0.654], ["O", 0.6055, 0.4786, 0.915], ["N", 0.8445, 0.6997, 0.6589], ["Al", 0.9659, 0.4015, 0.7251], ["Al", 0.2264, 0.4843, 0.766], ["O", 0.8424, 0.4571, 0.91], ["Al", 0.1577, 0.1455, 0.9391], ["O", 0.7858, 0.6449, 0.8582], ["N", 0.6397, 0.5749, 0.7053]]}, "definitions": "The barrier for holes is the channel's valence edge less the insulator's, and that for electrons is the insulator's conduction edge less the channel's. By our own rule, the glass's valence edge passes over one filled level for every 20 anions, which in oxides usually puts it 0.2 to 0.7 eV under the highest, and with nitrogen can put it further. Its conduction edge passes over up to as many empty levels that are spread over fewer than ten atoms.", "run_times": ["r²SCAN and HSE06 on the channel's crystal (8 atoms): 8 s on 16 vCPUs (Intel Xeon).", "melt, quench and vibrations of the glass with PET-MAD, 6 runs (124 atoms): 1,336 to 3,092 s each on 4 vCPUs (AMD EPYC, Intel Xeon).", "r²SCAN relaxation of the glass in the DFT code, 6 runs (124 atoms): 96 to 401 s each on 16 vCPUs (AMD EPYC, Intel Xeon).", "levels of the glass in the DFT code, once with HSE06 and twice with dielectric-dependent PBE0, 6 runs (124 atoms): 102 to 258 s each on 16 vCPUs (AMD EPYC, Intel Xeon).", "melt and quench of the insulator on the channel with PET-MAD, 10 runs (296 atoms): 964 to 4,364 s each on 16 vCPUs (AMD EPYC, Intel Xeon).", "r²SCAN relaxation of the stack in the DFT code, 10 runs (392 atoms): 112 to 339 s each on 16 vCPUs (AMD EPYC, Intel Xeon)."]}